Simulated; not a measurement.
{"formula": "ZnInGaO4", "space_group": "R3m", "property": "point defect", "of": {"defect": "Mg on Zn's site"}, "method": {"name": "HSE06 supercell at one k-point, with the atoms relaxed from where r²SCAN left them after a search in PBEsol, and corrected for its size, with r²SCAN's changes of energy in a larger supercell of 175 atoms", "program": "VASP 6.6.1, with our DFT code for the band gap and the permittivities, and pydefect 0.10.1 for the correction", "known_error": "This sort of defect wasn't checked systematically, but donors' levels deeper than 0.1 eV were 0.3 eV from measured ones on average, and anion vacancies' 0.5 eV; those tests had no larger supercell and no relaxation in the hybrid. This method failed a later check on impurities of many sorts, though it would have passed without the cases in Ge. It missed 11 of 52 measured levels, and we allowed at most a fifth. With each missed one put at a band edge, it was off by 17% of the gap on average, and a guess of mid-gap by 24%. That leaves out 54 more, which it hadn't settled or hadn't been run for. Of the 33 in hosts other than Ge it missed 2, and was off by 9%, against that guess's 24%."}, "notes": ["Charges from +2 to −2 were calculated, in a supercell of 63 atoms whose images lie 9.9 Å apart. There, at one mean-value k-point, away from Γ, VASP relaxed 19 defect structures with PBEsol, and then, with r²SCAN, the best at each charge that the defect held. A relaxation stops, often at its first step in the second functional, once it is predicted to gain under 4 meV more in the first or 8 meV in the second, and that gain is counted. One that runs out of steps may have up to 50 meV left. The size correction (after Kumagai and Oba) uses a static permittivity of 9.4 to 13.0 by axis.", "An electron that might trap itself beside it wasn't sought. Only the nearest neighbours are listed, so longer bonds may be left out.", "The remaining notes are on the crystal's structure and ground state.", "The gap of an oxide of Zn, Cd, In or tetravalent Sn in r²SCAN is often half the real one."], "caution": "Some of these results are doubtful; see the notes after them.", "structure": {"cell": {"a": 3.311, "c": 25.764}, "sites": [["Zn", "3a", 0, 0, 0], ["In", "3a", 0, 0, 0.2157], ["Ga", "3a", 0, 0, 0.4316], ["O", "3a", 0, 0, 0.0977], ["O", "3a", 0, 0, 0.3553], ["O", "3a", 0, 0, 0.5074], ["O", "3a", 0, 0, 0.9235]], "relaxed_in": "r²SCAN", "starting_structure": "a calculated one from the Materials Project"}, "values": {"host_band_gap_eV": 3.03, "stable_charges": null, "transition_levels": [{"charges": "+1/0", "above_valence_band_eV": null, "below_conduction_band_eV": null}]}, "ground_state": {"method": "r²SCAN", "program": "our DFT code", "energy_above_hull_meV_per_atom": 22, "magnetic_order": "none"}, "notes_on_the_results": {"notes": ["VASP then relaxed the perfect cell and three of the defect's structures in HSE06, on the same lattice. The perfect cell's atoms moved by up to 0.02 Å, which gained 0.02 eV, and the defect's structures were given the same moves beforehand. The valence-band top is the perfect cell's highest level, moved by r²SCAN's step from its k-point to the true top. The gap of 3.03 eV is HSE06's by our DFT code on r²SCAN's structure, plus the 0.02 eV by which relaxing widened it at the cell's k-point.", "The study in r²SCAN has these doubts. A hole traps itself beside it by 0.21 eV, and in the perfect crystal by perhaps 0.25 eV, so the defect hardly binds it, and the energy and levels at a charge of +1 aren't counted. The hybrid started only from its structures, so a level beside a charge of +1 isn't settled here either.", "With r²SCAN, VASP also relaxed the states that are stable or nearly so in a larger supercell, of 175 atoms whose images lie 12.8 Å apart, and corrected them likewise. That changed their energies by +0.10 eV at +1 and 0.00 eV at 0. HSE06 wasn't run in that cell, and its energies at those charges are given the same changes.", "As the Fermi level rises through the gap, the defect's charge seems to go from +1 to 0. (+1/0) isn't settled, and came out 0.01 eV above the valence-band top and 3.02 eV below the conduction-band bottom. No negative state was found to be stable in the gap.", "Counting from the valence-band top, the study from r²SCAN's energies, in HSE06's gap of 3.01 eV on r²SCAN's structure, has (+1/0) at 0.21 eV. That study's energy at a charge of +1 isn't plain r²SCAN's, whose self-interaction tends to spread a carrier. The trapped hole's energy is taken from its orbital, as calculated in the same structure without that carrier. Not all of that study's levels are settled.", "At a charge of 0, it has 5 O at 1.98 to 2.37 Å, where Zn had 5 O at 1.98 to 2.53 Å. At a charge of +1, with one unpaired electron and 81% of the atoms' spin on one O, it has 5 O at 1.96 to 2.27 Å, where Zn had 4 O at 1.99 Å.", "At a charge of +2 it can rearrange, but the best such structure that was found misses being stable by 0.05 eV where it comes nearest: it has 5 O at 1.92 to 2.05 Å, where Zn had 4 O at 1.99 Å, and lies 0.4 Å off the site, and 2 O atoms have moved 0.8 to 1.0 Å off their sites, and two O have formed a bond of 1.50 Å.", "The defect's own relaxation in HSE06 gained 0.11 eV at +2, 0.04 eV at +1 and 0.01 eV at 0.", "HSE06 often makes so wide a gap too narrow, by a few tenths of an eV or, in the widest, by over 2 eV, so levels may lie further from one edge or both than is given, and one just inside the true gap may be missed.", "This defect has settled charges or levels only in r²SCAN, so no other functional confirms them. The defect wasn't calculated in DD-RSH-CAM.", "Across a series of dopants on Zn's site in this crystal, r²SCAN, HSE06 and DD-RSH-CAM mostly agree on the trend of the levels that all three give as values. Among 15 dopants, 74 pairs of those levels have the same charges and lie at least 5% of the gap apart in some functional, and all three put 62 of these pairs in the same order. That leaves out any level that one of them doesn't settle, on which they may agree less. On whether a dopant can turn positive, negative, both or neither anywhere in the gap, they agree for 13 of the 15 whose stable charges all three give."]}, "run_times": {"this_property": ["Our DFT code, r²SCAN single point (7 atoms, 121 k-points): 4 s on 4 vCPUs (AMD EPYC).", "Our DFT code, HSE06 single point with band energies (7 atoms, 121 k-points, bands at 3 k-points): 31 s on 16 vCPUs (AMD EPYC).", "Our DFT code, r²SCAN single point with band energies (7 atoms, 432 k-points, bands at 4 k-points): 5 s on 4 vCPUs (AMD EPYC).", "Our DFT code, r²SCAN DFPT Γ-point phonons, permittivity and Born charges with their ground state (7 atoms, 256 k-points, further k-points of its own for the field's response): 15 s on 16 vCPUs (AMD EPYC).", "pydefect, finite-size charge corrections, 25 runs: 2 to 3 s each on 4 vCPUs, summing to 54 s.", "Its runs, timed or not, include those on the perfect crystal, and the semilocal search for the defect's structures."]}}